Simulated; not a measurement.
{"property": "adsorption energy", "adsorbate": "SiH(NMe2)3", "adsorbate_name": "tris(dimethylamino)silane", "adsorbate_formula": "C6H19N3Si", "surface": "bare Pd(111)", "series": ["Adsorption of the dimethylaminosilanes on bare Pd(111), changing the number of amino groups", "Adsorption of SiH(NMe2)3 on the close-packed faces of bare metals, changing the metal"], "definition": "The energy of the slab with one adsorbate, less those of the relaxed clean slab and the free adsorbate, so that a negative one means binding. It has no zero-point, thermal or spin–orbit term.", "method": "Plane-wave PAW DFT, with a dipole correction and Gaussian smearing of 0.2 eV, extrapolated to none. r²SCAN+rVV10 relaxed the slabs at a cutoff of 570 eV with a shifted 2×2 mesh, and their energies are single points with a shifted 3×3 mesh. rev-vdW-DF2 and vdW-DF2 each relaxed the lowest structure and its references again, with no search of its own (so a looser form may be lower in it) and with the slab scaled to its own lattice, at 510 eV (570 for vdW-DF2). The free adsorbate is in a box, at Γ with 0.01 eV of smearing, relaxed from a conformer that the learned potential OrbMol chose. The DFT code's cutoffs are the middle of a smooth edge, and its single points have its search for lower electronic states. The slab's runs have no spin, though r²SCAN+rVV10 would lower the clean one's free energy at this smearing by 0.43 eV by making it magnetic, which is probably an artefact.", "slab": "The slab was cut from the bulk crystal, with 4 atomic layers. The lowest 2 are held at the bulk's places. Its cell has 64 Pd, and one adsorbate on one side, which is 0.95 per nm².", "search": "The learned potential PET-MAD with D3 and another learned potential proposed poses from 240 starts and 48 further moves. DFT took a few steps in 12 trials, and went on to relax 5. The search was for the whole molecule, and didn't look for its reactions, whose products may lie much lower. Starts were put in contact, so a barrier may lie between the gas and a structure here.", "known_errors": "Against 16 measured energies of NH₃ and small organic molecules on Cu, Ag, Au and Pt, r²SCAN+rVV10 failed our check. It missed them by 0.22 eV on average (31% of their mean), always binding too strongly, and changes between like cases by 0.22 eV (42%). The other methods' errors in the energies were 11% in rev-vdW-DF2, 34% in vdW-DF2 and 55% in RPBE (4 cases). None of those adsorbates had Si. Against the RPA on its own structures, on Cu, Ru, Mo and TiN, r²SCAN+rVV10 bound molecules more strongly by 0.42 eV on average (44%, in 38 cases), and atoms and radicals by 0.45 eV (12%, in 17). rev-vdW-DF2 did so by 21% and 13%. In 70 random cases, two searches that were at least as thorough as this one differed by over 0.05 eV in five (by up to 1.2 eV, or about 50%), and in a sixth only one of them found a minimum with the molecule whole. So a lower structure is missed in a few per cent or more. In 25 cases, 1.3 to 2 times the area moved the energy by 0.02 eV on average (1%), and 0.19 at most. On ten metallic faces two more held layers moved CO's and O's energies by 0.06 eV on average (2%), and by 0.13 at most.", "doubts": ["Some of these results are doubtful; see the notes after them."], "adsorption_energy_eV": {"r²SCAN+rVV10": -1.92, "rev-vdW-DF2": -1.49, "vdW-DF2": null}, "why_null": {"vdW-DF2": "It didn't keep this form in that functional. It is split into C4H13N2Si (bonded to the surface's Pd) and C2H6N (bonded to the surface's Pd). Within the adsorbate 1 Si–N bond opened."}, "agreement": "The 2 functionals agree on the sign. They span 0.43 eV, or 22% of r²SCAN+rVV10's value.", "lower_product_from_another_start": {"about": "So in r²SCAN+rVV10 the whole adsorbate is at best metastable. The barrier to this wasn't calculated and may be high, and other products may lie lower.", "binding": "It is split into C6H18N3Si (bonded to the surface's Pd) and H (bonded to the surface's Pd). Within the adsorbate 1 Si–H bond opened.", "energy_from_the_same_zero_eV": {"r²SCAN+rVV10": -3.27, "rev-vdW-DF2": -2.74, "vdW-DF2": -1.37}}, "in_r²SCAN+rVV10": {"geometry": {"about": "A bond here is a distance within 0.4 Å of the sum of two covalent radii, or 0.3 Å with H.", "binding": "Its Si is bonded to 2 Pd of the surface; 2 of its N are each bonded to 1 Pd of the surface; 1 of its H is bonded to 1 Pd of the surface.", "bonds_to_the_surface": {"adsorbate Si (which had bonds to 1 H and 3 N) to surface Pd": {"ang": [2.31, 2.58], "bond_index_ICOBI": [0.6, 0.18]}, "adsorbate N (which had bonds to 2 C and 1 Si) to surface Pd": {"ang": [2.08, 2.08], "bond_index_ICOBI": [0.42, 0.42]}, "adsorbate H (which had bonds to 1 Si) to surface Pd": {"ang": [1.93], "bond_index_ICOBI": [0.1]}}, "height_of_its_lowest_Si_over_the_outermost_Pd_ang": 2.04, "its_most_changed_bonds_free_and_adsorbed_ang": {"Si–N": [[1.713, 2.029], [1.716, 2.028], [1.718, 1.752]], "Si–H": [[1.49, 1.57]], "C–N": [[1.446, 1.469], [1.445, 1.468], [1.446, 1.468], [1.448, 1.468]]}, "largest_move_in_the_slab_but_for_H_ang": {"Pd": 0.11}, "shortest_distance_to_its_periodic_images_ang": 3.75}, "parts_of_the_energy_eV": {"straining_the_slab": 0.07, "straining_the_adsorbate": 5.25, "between_its_periodic_images_without_the_slab": -0.02, "joining_the_two_in_those_shapes": -7.22}, "rVV10's_term_within_the_whole_eV": -1.1, "bader_charges_e": {"net_on_the_adsorbate's_atoms": 0.43, "at_its_closest_bonds_before_and_after": {"adsorbate N (which had bonds to 2 C and 1 Si)": [-1.54, -1.17], "adsorbate Si (which had bonds to 1 H and 3 N)": [3.12, 2.68], "adsorbate H (which had bonds to 1 Si)": [-0.72, -0.6], "surface Pd": [-0.03, -0.43]}}, "dipole_of_the_free_adsorbate_debye": 0.69, "work_function_clean_and_covered_eV": [5.33, 3.89], "d_band_centre_of_the_clean_site_from_the_fermi_level_eV": {"Pd": -1.82}, "other_relaxed_structures": [{"binding": "2 of its N are each bonded to 1 Pd of the surface.", "closest_bonds": ["adsorbate N (which had bonds to 2 C and 1 Si) to surface Pd, 2.26 Å", "adsorbate N (which had bonds to 2 C and 1 Si) to surface Pd, 2.29 Å"], "energy_from_the_same_zero_eV": -1.83}, {"binding": "Its H is near enough to the surface's Pd for a long or partial bond.", "closest_bonds": ["adsorbate H (which had bonds to 1 C) to surface Pd, 2.02 Å"], "energy_from_the_same_zero_eV": -1.42}], "structure": {"about": "In Å, from the slab's nearest atom, with z along the outward normal.", "cell_ang": [[11.004, 0.0, 0.0], [-5.502, 9.529, 0.0], [0.0, 0.0, 28.0]], "adsorbate": ["Si 0.84 -1.44 1.98", "H 0.06 -0.08 1.92", "C -2.05 -1.45 2.68", "N -1.01 -2.26 2.05", "C -1.07 -3.61 2.64", "H -2.05 -0.43 2.27", "H -1.87 -1.39 3.77", "H -3.04 -1.89 2.52", "H -0.95 -3.54 3.73", "H -0.28 -4.24 2.24", "H -2.04 -4.08 2.42", "C 2.00 -3.45 3.62", "N 1.28 -2.21 3.49", "C 0.93 -1.60 4.75", "H 1.41 -4.20 4.17", "H 2.94 -3.31 4.17", "H 2.24 -3.86 2.64", "H 0.30 -2.27 5.36", "H 0.39 -0.67 4.60", "H 1.83 -1.38 5.36", "C 3.68 -0.88 2.64", "N 2.49 -0.26 2.05", "C 2.30 1.06 2.69", "H 3.82 -1.89 2.24", "H 3.56 -0.95 3.73", "H 4.57 -0.28 2.42", "H 1.43 1.57 2.27", "H 2.15 0.92 3.77", "H 3.19 1.69 2.53"], "nearest_atoms_of_the_slab": ["Pd 0.00 0.00 0.00", "Pd 2.79 -0.04 0.00", "Pd -1.35 -2.43 0.00", "Pd 1.42 -2.45 -0.01", "Pd 4.17 -2.45 -0.09", "Pd 0.05 -4.84 -0.09", "Pd -2.75 -0.02 -0.09", "Pd 1.40 2.37 -0.11", "Pd 5.54 -0.04 -0.08", "Pd -2.72 -4.82 -0.10", "Pd -4.10 -2.43 -0.08", "Pd 4.17 2.34 -0.09", "Pd 2.79 -4.81 -0.06", "Pd -1.35 2.36 -0.07"]}}, "as_the_other_functionals_relaxed_it": {"rev-vdW-DF2": {"lattice_longer_by_percent": 0.6, "bond_from_its_Si_to_Pd_ang": 2.32}}, "orbital_levels_from_the_vacuum_eV": {"about": "An empty level within 1.2 eV of the vacuum is left out.", "r²SCAN+rVV10": {"free_adsorbate": {"highest_filled": -4.91}}}, "notes_on_the_results": {"doubts": ["It counts as whole, but has 2 Si–N bonds stretched by over 18%, and so has gone part of the way to a reaction."]}, "runs_below": "They are those on the slab with its adsorbate, and any that ran out of memory. The references' had like inputs, and are left out with their warnings. The first steps were stopped after six on purpose, which the DFT code can call a failure.", "run_times": ["relaxations with a learned potential, and not DFT (93 atoms): 55 s on one shared H100.", "search for poses with the learned potential PET-MAD-S 1.6.0 and D3 (93 atoms): 1,641 s on 16 vCPUs (AMD EPYC).", "r²SCAN+rVV10 first steps from several poses in the DFT code, 4 runs (93 atoms): 436 to 2,628 s each on 8 vCPUs (AMD EPYC, Intel Xeon).", "r²SCAN+rVV10 relaxation, 5 runs (93 atoms): 91 to 1,607 s each on 8 vCPUs (AMD EPYC, Intel Xeon).", "r²SCAN+rVV10 single point, 4 runs (93 atoms): 477 to 1,298 s each on 8 vCPUs (AMD EPYC, Intel Xeon).", "rev-vdW-DF2 relaxation, 2 runs (93 atoms): 296 to 344 s each on 8 vCPUs (AMD EPYC, Intel Xeon).", "rev-vdW-DF2 single point, 2 runs (93 atoms): 109 to 173 s each on 8 vCPUs (AMD EPYC, Intel Xeon).", "vdW-DF2 relaxation, 2 runs (93 atoms): 473 to 727 s each on 8 vCPUs (Intel Xeon).", "vdW-DF2 single point, 2 runs (93 atoms): 64 to 406 s each on 16 vCPUs (AMD EPYC, Intel Xeon)."]}